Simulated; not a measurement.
{"formula": "Er2Be2GeO7", "space_group": "P-42_1m", "property": "large polarons", "method": {"name": "r²SCAN, by Fröhlich's model and Feynman's solution of it, from the band masses, the Born charges and the vibrations at Γ", "program": "our DFT code", "known_error": "In our tests on six simple semiconductors and halides, the electrons' coupling lay within 20% of the value that follows from measurements in five (listed by Devreese, arXiv:cond-mat/0004497) and was half of it in CuCl (whose measured phonon we took from memory), and holes, edges of d or f bands and compounds of Pb, Bi or Po weren't tested; none of those tests used our PAW files with 4f in the core."}, "notes": ["With 4f held in the core, the band edges are those of the other electrons, and the real crystal may have a 4f level between them.", "Masses are in electron masses, at the polar phonons' energy from each band edge, and α is the Fröhlich coupling. The model leaves out short-range forces, which can trap a carrier whatever its α.", "The remaining notes are on the crystal's structure and ground state.", "Er is calculated as trivalent, with its 4f electrons held in the core, so their moment and levels are left out. Its PAW file is pslibrary's, regenerated with an added f projector that was set by agreement with VASP.", "The gap in r²SCAN is usually too narrow, but the 4f levels that are left out, above all Pr's and Tb's, can really lie inside a wide gap, and make the real one narrower still."], "structure": {"cell": {"a": 7.332, "c": 4.75}, "sites": [["Er", "4e", 0.1578, 0.6578, 0.4939], ["Be", "4e", 0.3643, 0.8643, 0.0498], ["Ge", "2a", 0, 0, 0], ["O", "2c", 0, 0.5, 0.8104], ["O", "4e", 0.3577, 0.8577, 0.7177], ["O", "8f", 0.0822, 0.1706, 0.78]], "relaxed_in": "r²SCAN", "starting_structure": "a measured one from the Crystallography Open Database"}, "values": {"electron_frohlich_coupling": 2.11, "electron_polaron_binding_meV": 141, "electron_polaron_mass_m_e": 0.72, "hole_frohlich_coupling": null, "hole_polaron_binding_meV": null, "hole_polaron_mass_m_e": null, "mean_longitudinal_polar_phonon_meV": 65}, "ground_state": {"method": "r²SCAN", "program": "our DFT code", "energy_above_hull_meV_per_atom": 0, "magnetic_order_without_4f_moments": "none"}, "notes_on_the_results": {"notes": ["ε∞ is 3.52 and ε₀ is 12.5, and 1/ε∞ − 1/ε₀, as a mean over directions, is 0.203. The longitudinal polar modes that screen most lie between 33 and 126 meV. One mean stands for them only roughly.", "Electrons, at Γ: the conductivity mass is 0.48, and α uses ⟨√m⟩² = 0.48. Summed over the polar modes, α is 2.11, and with a mean phonon of 65 meV the length √(ħ/2mω) is 11.1 Å. The polaron is bound by 141 meV, and its mass is 0.72.", "Holes, at Γ: the conductivity mass is 2.7, and α uses ⟨√m⟩² = 2.7, over 2 bands. Summed over the polar modes, α is 4.97, and with a mean phonon of 65 meV the length √(ħ/2mω) is 4.7 Å. The polaron is bound by 349 meV, and its mass is 24. With the band's anisotropy, the coupling is taken to add to the polaron's mass as α = 6.36 would in a round band. The bands' mixing, which is left out, would make the polaron heavier. By direction and band, the masses run from about 0.47 to 9.8 or more, so one mass stands for them only roughly. The polaron's mass is unsure, since at so strong a coupling it rises steeply with any error in α, and the carrier may trap itself. None of these numbers for the holes counts as a value, since in r²SCAN another valley at Z, or a flat stretch of the band, lies within 0.05 eV of their edge, and the model leaves that out."]}, "run_times": {"this_property": ["Our DFT code, r²SCAN DFPT Γ-point phonons, permittivity and Born charges with their ground state (24 atoms, 48 k-points): 7.0 min on 16 vCPUs (Intel Xeon).", "Our DFT code, r²SCAN single point with band energies (24 atoms, 48 k-points, bands at 49 k-points): 10 s on 16 vCPUs (Intel Xeon).", "Our DFT code, r²SCAN single point with band energies, 3 runs (24 atoms, 48 k-points, bands at 3 k-points): 19 to 24 s each on 4 vCPUs (Intel Xeon), summing to 63 s.", "Together these used 2.0 vCPU-hours."]}}